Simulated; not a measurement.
{"formula": "Ba2AuHfTe5", "space_group": "Cmc2_1", "property": "plasma frequency and Fermi velocity", "method": {"name": "r²SCAN+rVV10", "program": "The DFT code and BoltzTraP2 26.3.1", "known_error": "In our tests on 28 metals, its plasma frequencies missed the measured ones by 13% in the median and were mostly too high, most of all in the magnets Fe and FeSn, at 1.7 and 2.6 times the measured."}, "notes": ["BoltzTraP2 interpolated the bands from 501 irreducible k-points. The sums over the Fermi surface are at 300 K, without spin–orbit coupling. The plasma frequency is Drude's, unscreened. All electrons are taken to have one mean free path λ, which isn't calculated. Correlations that make electrons heavier are left out."], "values": {"plasma_frequency_eV": 1.55, "rms_fermi_velocity_1e5_m_per_s": 3.38, "resistivity_times_mean_free_path_1e-16_ohm_m2": 74.1, "lowest_plasma_frequency_eV": 0.43, "highest_plasma_frequency_eV": 2.27, "resistivity_times_mean_free_path_along_best_axis_1e-16_ohm_m2": 35.5, "resistivity_times_mean_free_path_along_worst_axis_1e-16_ohm_m2": 808}, "structure": {"cell": {"a": 4.326, "b": 20.382, "c": 13.726}, "sites": [["Ba", "4a", 0, 0.117, 0], ["Ba", "4a", 0, 0.1252, 0.3894], ["Au", "4a", 0, 0.4631, 0.0822], ["Hf", "4a", 0, 0.2141, 0.6887], ["Te", "4a", 0, 0.0673, 0.6872], ["Te", "4a", 0, 0.2873, 0.0448], ["Te", "4a", 0, 0.2971, 0.3293], ["Te", "4a", 0, 0.3527, 0.6924], ["Te", "4a", 0, 0.4951, 0.4017]], "relaxed_in": "r²SCAN+rVV10", "starting_structure": "a calculated one from the Alexandria database"}, "ground_state": {"method": "r²SCAN+rVV10", "program": "dft", "energy_above_hull_meV_per_atom": 57, "magnetic_order": "none"}, "notes_on_the_results": {"notes": ["The plasma frequency is 2.27 eV along a, 1.37 along c and 0.43 along b, with a root mean square of 1.55. On their own k-mesh, these sums have 0.27 states per eV and atom at the Fermi level.", "The resistivity times λ is 35.5 × 10⁻¹⁶ Ω m² along a, 90.2 along c and 808 along b, with a harmonic mean of 74.1."]}, "run_times": {"this_property": ["r²SCAN+rVV10 single point with band energies, 7 runs (18 atoms, 80 k-points): from 48 s (bands at 34 k-points) to 5.6 min (bands at 320 k-points) on 16 vCPUs (Intel Xeon), summing to 25 min.", "BoltzTraP2, band interpolation and Boltzmann transport, 4 runs (18 atoms): from 1 s (5 bands, 34 irreducible k-points) to 3 s (6 bands, 501 irreducible k-points) on 4 vCPUs (AMD EPYC), summing to 8 s.", "Together these used 6.7 vCPU-hours."]}}